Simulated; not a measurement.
{"formula": "Cs2TiSe2S", "space_group": "P-1", "property": "refractive index and optical absorption", "method": {"name": "r²SCAN+rVV10 by independent particles, moved to HSE06's gap, without excitons, local fields, phonons or spin–orbit coupling", "program": "dft", "known_error": "In our tests on 54 crystals with direct gaps over 1.2 eV, it missed the refractive index measured below the gap by 3% on average, while Abbe numbers were about a quarter too high, and absorption near the edge was often only half the measured."}, "notes": ["The onsets share the error of HSE06's gap. In our tests on 150 semiconductors to which it gave 1 to 4 eV, HSE06 missed the measured gap by 0.3 eV on average, and was up to about 1 eV too narrow in ionic ones.", "Coordinates of k are in the reciprocal axes of the conventional cell.", "The remaining notes are on the crystal's structure and ground state.", "The gap in r²SCAN+rVV10 is typically 20 to 30% too narrow, by our tests."], "values": {"refractive_index_at_long_wavelengths": 2.07, "electronic_permittivity": 4.28, "refractive_index_at_589_nm": 2.23, "refractive_index_at_589_nm_by_polarisation": {"at 9° from a": 2.03, "at 34° from b": 2.31, "nearly perpendicular to the ab plane": 2.35}, "birefringence_at_long_wavelengths": 0.239, "birefringence_at_589_nm": 0.313, "abbe_number": null, "onset_of_direct_absorption_at_1_per_μm_eV": 2.32, "onset_above_band_gap_eV": 0.1, "onset_of_direct_absorption_at_10_per_μm_eV": 3.23, "direct_absorption_at_589_nm_per_μm": 0, "efficiency_of_an_ideal_solar_cell_0.5_μm_thick_by_direct_absorption_percent": 13.5}, "structure": {"cell": {"a": 7.356, "b": 7.888, "c": 9.12, "alpha": 73.16, "beta": 69.24, "gamma": 65.74}, "sites": [["Cs", "2i", 0.0804, 0.19, 0.1511], ["Cs", "2i", 0.3411, 0.5626, 0.3127], ["Ti", "2i", 0.3777, 0.0507, 0.6726], ["Se", "2i", 0.1696, 0.3541, 0.7268], ["Se", "2i", 0.3909, 0.8282, 0.9044], ["S", "2i", 0.2952, 0.9549, 0.4919]], "relaxed_in": "r²SCAN+rVV10", "starting_structure": "a guess, made by putting other elements into another crystal's structure, and relaxing or resizing it with learned potentials"}, "ground_state": {"method": "r²SCAN+rVV10", "program": "dft", "energy_above_hull_meV_per_atom": 31, "magnetic_order": "none"}, "notes_on_the_results": {"notes": ["Every transition is moved up by 0.74 eV, which makes the least direct gap 2.23 eV, as in HSE06. That is also its band gap, to within 0.02 eV.", "The transition across r²SCAN+rVV10's least direct gap, at a point near k = (0.01, 0.38, 0.31), is forbidden or nearly so: its Kane energy 2|p|²/m is under 0.01 eV. The first transition at that point whose mean Kane energy is 1 eV or more lies 1.83 eV higher.", "Some polarisation reaches 1 per μm at 2.28 eV, and at 3.22 eV all of them do, a spread of 0.94 eV. The first polarisation lies at 9° from c and the last at 26° from b, 78° apart. In between, the strongest absorption falls back to 2.0 per μm, at 2.50 eV.", "Up to 9 eV, the mean ε₂, smoothed by 0.1 eV, has 5 peaks, of which the lowest in energy and the most prominent are 2.7 at 3.4 eV, 6.9 at 4.0 eV, 4.2 at 5.2 eV and 4.2 at 6.9 eV.", "The mean index rises by 0.1576 from 656 to 486 nm, for an Abbe number of 7.8, which doesn't count, since the crystal absorbs at or near those wavelengths.", "Sunlight (AM1.5G) offers 10.2 mA/cm² above the band gap of 2.22 eV, of which a film 500 nm thick on a mirror, with no reflection at its front, absorbs 7.7. With only the radiative loss of a perfect absorber with that gap, a film's efficiency would be 13.5%."]}, "run_times": {"this_property": ["HSE06 single point with band energies (12 atoms, 40 k-points, bands at 6 k-points): 20 s on 32 vCPUs (AMD EPYC).", "r²SCAN+rVV10 single point with independent-particle optics (12 atoms, 48 k-points, 154 bands, k·p interpolation between the k-points): 34 s on 16 vCPUs (AMD EPYC).", "r²SCAN+rVV10 single point with independent-particle optics (12 atoms, 48 k-points, 1 k-point for the optics, 31 empty bands): 22 s on 16 vCPUs (AMD EPYC).", "Together these used 26 vCPU-minutes."]}}